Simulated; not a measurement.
{"formula": "HgSb2", "space_group": "I4_1/amd", "property": "optical response and colour of a metal", "method": {"name": "r²SCAN+rVV10", "program": "dft", "known_error": "In our tests on 21 metals, its reflectance near 633 nm missed the measured one by 4 percentage points in the median, but by 19 to 28 in copper, TiN and AuAl₂, and in an earlier test by 38 in VN."}, "notes": ["The spectrum is that of independent particles, without local fields or spin–orbit coupling. The free electrons' damping isn't calculated, but taken as 0.1 eV. The transitions between bands are smeared by 0.1 eV, and their lifetimes, which would smooth peaks and dips, are left out.", "A reflectance is a flat surface's at normal incidence, and the colour is that of its mirror reflection in daylight. They and ε are means over polarisations. The film is free-standing and has that mean ε, and the sunlight is AM1.5G. The sphere is far smaller than the wavelength, and a value for a range is a mean over photon energy.", "The lowest plasmon is taken as the first energy at which ε₁ rises through zero with an ε₂ under 2, or under 5 if that zero is sharp. The strongest peak of energy loss can lie far higher. Over 8 eV ε₁ often grazes zero, so the plasmon can be many eV wide, and another zero could have counted. Its energy hasn't been tested against measurement."], "caution": "The crystal's structure or ground state is in some doubt; see the notes after the results.", "values": {"unscreened_plasma_energy_of_free_electrons_eV": 6.12, "least_unscreened_plasma_energy_over_polarisations_eV": 4.46, "polarisation_of_plasmon_and_onset": "across c", "lowest_plasmon_eV": 14.11, "interband_onset_eV": null, "reflectance_percent": {"450 nm": 80, "550 nm": 79, "633 nm": 78, "650 nm": 78}, "permittivity_at_633_nm": {"ε1": -26, "ε2": 28}, "interband_ε2": {"0.5 eV": 99, "0.75 eV": 69, "1 eV": 70, "1.25 eV": 65, "1.5 eV": 47, "2 eV": 27, "3 eV": 8.7, "5 eV": 6.0}, "plasmonic_quality_−ε1/ε2_at_633_nm": 0.91, "colour_CIELAB": {"L*": 91, "a*": -1, "b*": -1, "C*": 1}, "sunlight_absorbed_by_an_opaque_piece_percent": 22, "daylight_through_a_10_nm_film_percent": 13, "width_of_hyperbolic_range_eV": 0.0, "absorption_of_a_small_sphere_in_water_um2_per_um3": {"400 to 700 nm": 7.7, "700 to 1350 nm": 2.1}, "mean_interband_ε2_from_800_to_2500_nm": 68}, "structure": {"origin_choice": 2, "cell": {"a": 5.834, "c": 9.419}, "sites": [["Hg", "4a", 0, 0.75, 0.125], ["Sb", "8e", 0, 0.25, 0.2152]], "relaxed_in": "r²SCAN+rVV10", "starting_structure": "a calculated one from the Alexandria database"}, "ground_state": {"method": "r²SCAN+rVV10", "program": "dft", "energy_above_hull_meV_per_atom": 129, "magnetic_order": "none"}, "notes_on_the_results": {"notes": ["The free electrons' plasma energy is 6.12 eV (6.8 across c and 4.5 along c). The plasmon is given for light polarised across c, where the crystal conducts best. With the transitions between bands, the lowest plasmon lies at 14.11 eV, where that polarisation's ε₁ rises through zero and ε₂, with the free electrons' part, is 0.67.", "For light polarised across c, the ε₂ of the transitions between bands is already over 1 at 0.3 eV, the lowest energy that is looked at, so no onset is given. A clear window, in which it stays under 1 just above the plasmon, is looked for only where the plasmon lies under 5 eV.", "At 633 nm, by axis, ε is −31 + 24i across c and −15 + 36i along c. Depending on the polarisation, it reflects 82% across c and 70% along c, a contrast of 11 points by the unrounded values.", "Between 0.5 and 5 eV, a small sphere of it in water absorbs with its most prominent peak at 4.40 eV, where its cross-section for each volume is 98 μm² per μm³ and ε is −3.6 + 3.7i for the polarisation that absorbs most. The sphere's plasmon needs ε₁ near −3.5 and a small ε₂.", "From 0.49 eV to 1.11 eV, ε₁ is negative for one polarisation and positive for another. But to count as hyperbolic it has to be larger in size than ε₂ in both, and no such range is 0.05 eV wide. Within that stretch it comes nearest at 0.64 eV, where ε is −114 + 102i across c and 31 + 73i along c.", "The remaining notes are on the crystal's structure and ground state.", "Another structure of this formula, one from Alexandria in space group P-3m1, lies 87 meV per atom below the crystal."]}, "run_times": {"this_property": ["r²SCAN+rVV10 single point with independent-particle optics (6 atoms, 432 k-points, 97 bands, k·p interpolation between the k-points): 65 s on 4 vCPUs (Intel Xeon)."]}}